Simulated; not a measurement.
{"formula": "Pd2PtGa2", "space_group": "Cmc2_1", "property": "Bader charges", "method": {"name": "r²SCAN, with Bader's analysis of the density", "program": "our DFT code", "known_error": "In our tests on over 100 crystals, our DFT code's and VASP's mean charges of an element differed by 0.01 e in the median, and by about 0.3 e at most, in perchlorates, where our DFT code's match a calculation with all the electrons."}, "notes": ["Sites are numbered by element in the order of the structure's list, and are given only where an element's atoms differ by 0.05 e or more.", "A Bader charge is not an oxidation state: in a salt it's usually smaller, and in an alloy it also counts how the atoms share the space.", "Our own script averages the atoms' charges, and gives any maximum of the density on a bond between two like atoms of a non-metal or metalloid to those atoms.", "Electrons between the atoms, as in an electride, count as an atom's unless the density has a maximum there.", "The values leave out spin–orbit coupling."], "values": {"mean_charges_e": {"Pd": -0.35, "Pt": -0.74, "Ga": 0.72}, "charges_of_unlike_sites_e": {"Pd1": -0.29, "Pd2": -0.42}, "mean_basin_volumes_Å3": {"Pd": 16.3, "Pt": 19.1, "Ga": 11.8}}, "structure": {"cell": {"a": 4.056, "b": 13.759, "c": 5.401}, "sites": [["Pd", "4a", 0, 0.0227, 0], ["Pd", "4a", 0, 0.1784, 0.3773], ["Pt", "4a", 0, 0.3792, 0.2144], ["Ga", "4a", 0, 0.2058, 0.9005], ["Ga", "4a", 0, 0.4319, 0.7557]], "relaxed_in": "r²SCAN", "starting_structure": "a calculated one from the Alexandria database"}, "ground_state": {"method": "r²SCAN", "program": "our DFT code", "energy_above_hull_meV_per_atom": 55, "magnetic_order": "none"}, "run_times": {"this_property": ["Our DFT code, r²SCAN single point with Bader charges (10 atoms, 576 k-points): 78 s on 4 vCPUs (AMD EPYC)."]}}